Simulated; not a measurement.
{"material": "amorphous SiO₂/largely crystalline HfO₂ with an oxide layer of Li, at 10.9×10¹⁴ cations/cm²", "family": "thinner and thicker dipole layers between amorphous silica and largely crystalline hafnia", "design": {"dopant": "Li", "codopant": null, "share": 50, "cations": 12}, "added_cations_1e14_per_cm2": {"Li": 10.88}, "method": "Learned potentials made this structure. NEP89 quenched the two films, and PET-MAD relaxed them, and then, with every mass set to 25 u, melted the middle of the stack at 5000 K, held it at 3200 K for 4.5 ps, cooled it to 1400 K in 9 ps and then to 100 K, and relaxed it. r²SCAN at 500 eV (PAW, Γ point, dipole correction) then relaxed it for up to 12 steps, towards 0.12 eV/Å. Atoms tagged 0 stayed where the potentials put them, and those tagged 2 moved as one body. The undoped stacks' and crystalline oxides' values were calculated beforehand in the DFT code, with the same PAW files. A threshold shift is the vacuum step of a blank, which is the same stack with a layer of HfO₂, less this stack's. The blank's layer has as many cations as this one. What HSE06 adds to the blank is taken from a blank with eight. No cell was tested for whether bonds still join the silica to the hafnia.", "check_against_measurements": "At this dose the method failed its check. With La, Al and Y, mean shifts from the blank were 0.37 V off, where predicting no shift gives 0.29, though the three came out in the measured order. From the stack with no layer, which wasn't the check's zero, they were 0.20 V off. The measured values were interpolated or scaled from other doses, and the other elements and quantities are unchecked at this one. No measured shift was compared for Li.", "limits": "There is no silicon channel, gate metal or fixed charge, and the layer was put at the interface by hand. The potentials have no explicit long-range electrostatics. PET-MAD's energies favour large dipoles more than r²SCAN's do, so it probably exaggerates differences between layers. The slab's free faces can set its gap. The melt's height is fixed by an assumed volume for each oxide, which the added thickness mostly repeats.", "note": "This is one small glass. Its step scatters from glass to glass by 0.6 to 1.2 V, depending on the layer, so only the mean of many is a prediction. A state's shares are as the DFT code divides it among the atoms, and another division would give other shares.", "zero_of_the_shifts": "The blank only adds HfO₂ to HfO₂, which should shift nothing, yet its vacuum step lies 0.41 ± 0.05 V from that of the stack with no layer, for an unknown cause. So the zero of these shifts is unsure by about that much, and those from the blank were mostly more negative than the measured ones.", "threshold_shift_of_all_cells_V": {"mean": -1.073, "standard_error": 0.085, "cells": 125, "mean_from_the_stack_with_no_layer": -0.671}, "r2SCAN": {"vacuum_step_hafnia_less_silica_eV": -0.043, "slab_gap_eV": 3.762, "highest_filled_state_shares": {"O": 0.94, "Si": 0.01, "Hf": 0.05, "Li": 0.0}, "lowest_empty_state_shares": {"O": 0.56, "Si": 0.42, "Hf": 0.0, "Li": 0.02}, "threshold_shift_V": -0.657, "largest_force_left_eV_per_angstrom": 0.105, "dopants": {"Li": {"effective_coordination_number": 3.16, "oxygen_bond_angstrom": 1.963, "share_of_its_oxygens_on_Si": 0.75, "share_of_its_oxygens_on_Hf": 0.56}}, "Si_O_Si_bridges": 40, "oxygens_on_one_Si": 17, "O_O_bonds": 0}, "structure_from_the_learned_potentials": {"cell_angstrom": [10.5, 10.5, 28.0], "elements": "O O O O O O Si Si O Si Si O Si Si O O O Si O O O O O Si O Si O O O O O O Si O O Si Si Si O Si O O O O Si O O O Si O O Si Si Si O Si O O O Si O Si O O O Si O O O Si O O O Hf O Hf O O Hf O O O O O Hf Hf O O O O O O Hf O Hf O O O O Hf O O O O O O Hf Hf Hf Hf O O Hf O O O Hf Hf O O O Hf O O O Hf Hf Hf O Hf O O O Hf Hf O O Hf O O O O O Hf Li Li Li Li Li O O Li Li Li Li Li O O Li O Li O", "tags": "010010110101110000001111100001100101110110010101000011100010001111111111211221122212122212112112111122211112121122222122212122222121121112112111111111111111111111", "positions_angstrom": [[6.141, 8.973, 7.523], [0.61, 1.843, 11.885], [9.391, 1.949, 9.282], [10.166, 5.298, 6.476], [0.909, 7.796, 10.142], [6.963, 2.756, 8.635], [8.437, 3.225, 9.703], [1.424, 8.262, 11.647], [1.742, 6.793, 5.704], [4.408, 8.823, 10.769], [8.683, 5.002, 7.083], [8.35, 3.416, 13.464], [7.142, 2.662, 12.669], [3.075, 0.605, 15.854], [5.403, 3.307, 6.677], [3.148, 7.397, 7.881], [1.824, 9.548, 8.206], [3.17, 6.574, 6.477], [3.683, 3.306, 8.655], [4.172, 9.455, 9.272], [5.35, 9.785, 11.59], [7.225, 1.158, 13.386], [9.207, 6.067, 12.02], [3.439, 3.393, 10.279], [5.105, 7.39, 10.269], [0.199, 6.823, 6.227], [8.494, 9.266, 6.799], [4.538, 7.1, 5.748], [6.724, 8.22, 5.227], [4.106, 2.106, 10.879], [1.849, 3.642, 10.494], [7.877, 6.436, 6.861], [0.592, 8.653, 8.793], [9.679, 3.873, 10.717], [10.077, 9.801, 9.276], [9.069, 0.429, 9.759], [10.494, 5.835, 12.996], [5.002, 5.841, 15.399], [7.638, 0.006, 9.037], [7.864, 6.859, 11.49], [4.056, 4.508, 15.278], [3.407, 5.007, 6.728], [8.854, 4.558, 8.656], [0.7, 4.393, 12.717], [5.357, 8.448, 6.166], [7.49, 7.88, 12.694], [4.016, 9.436, 6.508], [4.054, 7.095, 15.012], [8.147, 7.855, 6.017], [7.968, 3.675, 6.397], [6.979, 1.038, 6.69], [7.304, 10.127, 7.51], [3.527, 8.264, 16.03], [5.313, 5.774, 10.176], [5.68, 3.227, 12.962], [4.506, 4.257, 7.644], [0.11, 7.644, 7.629], [5.345, 5.358, 8.557], [10.051, 0.767, 13.949], [3.329, 9.028, 7.956], [9.567, 7.525, 5.249], [6.842, 2.643, 7.025], [7.424, 2.724, 10.998], [0.766, 9.662, 12.13], [3.021, 8.462, 11.53], [10.352, 0.488, 12.398], [4.172, 4.824, 10.801], [4.499, 0.772, 16.698], [6.647, 5.671, 11.192], [0.543, 3.399, 11.414], [1.051, 7.049, 12.653], [9.027, 0.292, 11.393], [10.289, 3.546, 22.771], [1.66, 6.729, 18.708], [10.384, 5.218, 19.157], [10.288, 10.236, 21.245], [5.038, 9.118, 20.958], [6.908, 7.71, 18.63], [5.048, 6.972, 18.717], [5.037, 6.396, 20.759], [5.038, 3.866, 20.949], [6.786, 3.547, 22.768], [7.047, 2.297, 18.636], [8.538, 9.121, 20.953], [5.114, 1.162, 18.6], [6.788, 4.985, 21.239], [10.29, 6.352, 22.711], [10.286, 1.103, 22.722], [6.702, 10.382, 18.971], [1.537, 9.116, 20.954], [10.097, 2.274, 18.609], [3.268, 5.265, 18.948], [1.537, 7.644, 22.342], [2.912, 1.791, 14.798], [3.254, 4.222, 17.223], [8.539, 3.871, 20.956], [8.498, 6.94, 16.48], [2.025, 7.861, 16.549], [5.227, 5.658, 17.05], [8.528, 1.91, 14.994], [5.045, 1.145, 20.761], [8.538, 6.399, 20.756], [3.285, 8.792, 22.773], [4.674, 8.35, 17.166], [3.222, 7.793, 19.154], [10.346, 7.53, 18.09], [6.656, 3.882, 17.573], [1.538, 2.397, 22.347], [8.498, 6.451, 18.541], [5.037, 7.645, 22.345], [1.696, 0.347, 16.714], [7.093, 3.046, 15.839], [10.29, 4.983, 21.239], [3.288, 6.35, 22.714], [1.542, 6.393, 20.756], [10.286, 8.794, 22.77], [3.288, 10.23, 21.244], [0.066, 7.236, 16.059], [6.787, 6.353, 22.714], [6.788, 8.794, 22.771], [8.539, 1.151, 20.762], [1.385, 1.039, 18.607], [1.54, 3.864, 20.952], [9.751, 8.619, 14.974], [3.289, 3.544, 22.77], [3.289, 4.982, 21.24], [8.537, 7.649, 22.341], [5.039, 2.399, 22.344], [3.29, 1.102, 22.714], [8.561, 0.878, 18.565], [1.534, 1.144, 20.764], [3.28, 0.394, 19.122], [6.428, 5.975, 14.64], [6.788, 10.236, 21.246], [7.821, 7.8, 14.762], [10.302, 10.327, 19.105], [10.092, 3.05, 15.68], [8.538, 2.398, 22.348], [8.723, 0.649, 16.606], [1.908, 2.873, 17.743], [6.792, 1.104, 22.722], [6.741, 5.244, 19.147], [4.731, 3.099, 17.978], [10.468, 3.868, 17.489], [5.501, 10.403, 15.221], [5.967, 5.012, 12.925], [6.744, 8.197, 9.314], [4.576, 0.967, 12.15], [4.334, 2.981, 14.239], [8.572, 4.657, 17.435], [1.395, 5.377, 16.97], [10.354, 10.303, 15.651], [1.068, 2.421, 14.488], [5.825, 2.007, 10.026], [8.326, 4.668, 14.959], [6.52, 9.035, 17.335], [8.205, 7.431, 10.056], [10.04, 5.911, 14.541], [7.073, 9.938, 12.393], [6.774, 9.175, 15.401], [9.622, 5.926, 9.886], [3.445, 9.642, 15.138]]}, "structure_after_r2SCAN": {"cell_angstrom": [10.5, 10.5, 28.0], "elements": "O O O O O O Si Si O Si Si O Si Si O O O Si O O O O O Si O Si O O O O O O Si O O Si Si Si O Si O O O O Si O O O Si O O Si Si Si O Si O O O Si O Si O O O Si O O O Si O O O Hf O Hf O O Hf O O O O O Hf Hf O O O O O O Hf O Hf O O O O Hf O O O O O O Hf Hf Hf Hf O O Hf O O O Hf Hf O O O Hf O O O Hf Hf Hf O Hf O O O Hf Hf O O Hf O O O O O Hf Li Li Li Li Li O O Li Li Li Li Li O O Li O Li O", "tags": "010010110101110000001111100001100101110110010101000011100010001111111111211221122212122212112112111122211112121122222122212122222121121112112111111111111111111111", "positions_angstrom": [[6.141, 8.973, 7.523], [0.605, 1.814, 11.837], [9.391, 1.949, 9.282], [10.166, 5.298, 6.476], [0.893, 7.776, 10.129], [6.963, 2.756, 8.635], [8.421, 3.217, 9.693], [1.396, 8.233, 11.64], [1.742, 6.793, 5.704], [4.376, 8.803, 10.772], [8.683, 5.002, 7.083], [8.266, 3.413, 13.388], [7.072, 2.648, 12.602], [2.928, 0.528, 15.669], [5.403, 3.307, 6.677], [3.148, 7.397, 7.881], [1.824, 9.548, 8.206], [3.17, 6.574, 6.477], [3.683, 3.306, 8.655], [4.172, 9.455, 9.272], [5.299, 9.777, 11.595], [7.153, 1.134, 13.28], [9.216, 6.074, 11.884], [3.409, 3.387, 10.271], [5.076, 7.376, 10.277], [0.199, 6.823, 6.227], [8.494, 9.266, 6.799], [4.538, 7.1, 5.748], [6.724, 8.22, 5.227], [4.05, 2.08, 10.852], [1.819, 3.64, 10.46], [7.877, 6.436, 6.861], [0.592, 8.653, 8.793], [9.653, 3.844, 10.71], [10.077, 9.801, 9.276], [9.068, 0.431, 9.75], [10.44, 5.807, 12.929], [4.832, 5.774, 15.234], [7.638, 0.006, 9.037], [7.85, 6.842, 11.387], [3.897, 4.435, 15.106], [3.407, 5.007, 6.728], [8.854, 4.558, 8.656], [0.674, 4.375, 12.679], [5.357, 8.448, 6.166], [7.447, 7.858, 12.572], [4.016, 9.436, 6.508], [3.871, 7.012, 14.822], [8.147, 7.855, 6.017], [7.968, 3.675, 6.397], [6.979, 1.038, 6.69], [7.304, 10.127, 7.51], [3.376, 8.191, 15.841], [5.295, 5.762, 10.165], [5.6, 3.201, 12.854], [4.506, 4.257, 7.644], [0.11, 7.644, 7.629], [5.345, 5.358, 8.557], [10.004, 0.745, 13.892], [3.329, 9.028, 7.956], [9.567, 7.525, 5.249], [6.842, 2.643, 7.025], [7.39, 2.71, 10.951], [0.755, 9.644, 12.104], [2.99, 8.427, 11.514], [10.336, 0.466, 12.358], [4.147, 4.815, 10.781], [4.341, 0.69, 16.522], [6.649, 5.641, 11.128], [0.523, 3.374, 11.388], [1.018, 7.021, 12.64], [9.013, 0.278, 11.371], [10.121, 3.477, 22.599], [1.519, 6.675, 18.559], [10.212, 5.156, 18.995], [10.119, 10.168, 21.073], [4.87, 9.049, 20.786], [6.745, 7.643, 18.467], [4.887, 6.904, 18.554], [4.869, 6.327, 20.587], [4.87, 3.798, 20.777], [6.618, 3.478, 22.596], [6.887, 2.231, 18.472], [8.369, 9.053, 20.781], [4.948, 1.099, 18.436], [6.62, 4.916, 21.067], [10.122, 6.284, 22.539], [10.117, 1.034, 22.55], [6.531, 10.314, 18.793], [1.369, 9.048, 20.782], [9.931, 2.21, 18.45], [3.119, 5.206, 18.782], [1.369, 7.575, 22.17], [2.781, 1.702, 14.594], [3.09, 4.164, 17.055], [8.37, 3.803, 20.784], [8.357, 6.897, 16.341], [1.875, 7.816, 16.376], [5.046, 5.588, 16.881], [8.409, 1.848, 14.898], [4.877, 1.077, 20.589], [8.37, 6.33, 20.584], [3.117, 8.724, 22.601], [4.523, 8.259, 16.972], [3.074, 7.738, 18.988], [10.198, 7.473, 17.96], [6.488, 3.809, 17.423], [1.37, 2.329, 22.175], [8.337, 6.388, 18.379], [4.869, 7.577, 22.173], [1.55, 0.293, 16.532], [6.961, 2.969, 15.706], [10.122, 4.914, 21.067], [3.12, 6.281, 22.542], [1.374, 6.325, 20.584], [10.118, 8.725, 22.598], [3.12, 10.162, 21.072], [-0.072, 7.198, 15.932], [6.619, 6.284, 22.542], [6.62, 8.726, 22.599], [8.371, 1.082, 20.59], [1.226, 0.978, 18.435], [1.372, 3.796, 20.78], [9.612, 8.566, 14.827], [3.121, 3.475, 22.598], [3.121, 4.914, 21.068], [8.369, 7.58, 22.169], [4.871, 2.33, 22.172], [3.122, 1.033, 22.542], [8.398, 0.808, 18.419], [1.366, 1.075, 20.592], [3.115, 0.333, 18.952], [6.274, 5.938, 14.506], [6.62, 10.168, 21.074], [7.681, 7.749, 14.644], [10.145, 10.265, 18.932], [9.953, 2.998, 15.56], [8.37, 2.33, 22.176], [8.595, 0.565, 16.465], [1.752, 2.811, 17.585], [6.624, 1.035, 22.55], [6.573, 5.18, 18.975], [4.558, 3.024, 17.805], [10.313, 3.818, 17.364], [5.336, 10.321, 15.058], [5.942, 4.98, 12.851], [6.694, 8.243, 9.333], [4.483, 0.926, 12.131], [4.165, 2.953, 14.039], [8.408, 4.608, 17.257], [1.248, 5.322, 16.816], [10.22, 10.231, 15.548], [0.928, 2.325, 14.426], [5.792, 2.016, 10.029], [8.234, 4.615, 14.925], [6.35, 8.979, 17.187], [8.171, 7.409, 9.945], [9.9, 5.865, 14.436], [7.018, 9.91, 12.37], [6.633, 9.132, 15.251], [9.633, 5.91, 9.862], [3.296, 9.568, 14.944]]}, "run_times": ["melt and quench of 2 cells with the learned potential PET-MAD, 64 runs (162 atoms): 2,382 to 5,534 s each on 4 vCPUs (AMD EPYC, Intel Xeon).", "r²SCAN relaxation, 125 runs (162 atoms): 84 to 815 s each on 16 vCPUs (AMD EPYC, Intel Xeon).", "HSE06 single point, 4 runs (162 atoms): 413 to 590 s each on 16 vCPUs (AMD EPYC)."]}